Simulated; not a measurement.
{"formula": "C7H5ClN2O3", "space_group": "P2_1/c", "property": "refractive index and optical absorption", "method": {"name": "r²SCAN+rVV10 by independent particles, moved to HSE06's gap, without excitons, local fields, phonons or spin–orbit coupling", "program": "dft", "known_error": "In our tests on three crystals of molecules or rare-gas atoms the refractive index was 6 to 9% too high, partly because their relaxed cells are denser than the measured ones."}, "notes": ["Local fields, which are strong in a molecule or a molecular ion, would lower the index most along its bonds, and can halve the birefringence, though they hardly changed a carbonate's.", "The onsets rest on HSE06's gap, which is too narrow in such crystals, and leave out excitons, which lower a real edge and so take back much of that error, or reverse it. In our two tests, that gap lay 0.3 and 0.4 eV above the measured edge of absorption.", "Coordinates of k are in the reciprocal axes of the conventional cell.", "The remaining notes are on the crystal's structure and ground state.", "In a crystal of molecules, the gap in r²SCAN+rVV10 was typically 35 to 45% narrower than by G₀W₀ in our tests."], "structure": {"cell": {"a": 8.879, "b": 7.16, "c": 13.571, "beta": 118.94}, "sites": [["C", "4e", 0.0229, 0.2142, 0.4801], ["C", "4e", 0.0582, 0.6303, 0.3939], ["C", "4e", 0.103, 0.7086, 0.4992], ["C", "4e", 0.1141, 0.1322, 0.189], ["C", "4e", 0.1944, 0.2155, 0.5623], ["C", "4e", 0.2389, 0.2076, 0.1676], ["C", "4e", 0.3216, 0.1269, 0.5344], ["H", "4e", 0.014, 0.6533, 0.1014], ["H", "4e", 0.1486, 0.0773, 0.2717], ["H", "4e", 0.3709, 0.2085, 0.2353], ["H", "4e", 0.4242, 0.5974, 0.9154], ["H", "4e", 0.4693, 0.7422, 0.8291], ["O", "4e", 0.2697, 0.0259, 0.4495], ["O", "4e", 0.3068, 0.6761, 0.1699], ["O", "4e", 0.3903, 0.6197, 0.5893], ["N", "4e", 0.2791, 0.717, 0.5915], ["N", "4e", 0.488, 0.1563, 0.6037], ["Cl", "4e", 0.2015, 0.537, 0.3567]], "relaxed_in": "r²SCAN+rVV10", "starting_structure": "a measured one from the Crystallography Open Database"}, "values": {"refractive_index_at_long_wavelengths": 1.85, "electronic_permittivity": 3.43, "refractive_index_at_589_nm": 1.93, "refractive_index_at_589_nm_by_polarisation": {"along b": 1.73, "at 4° from c": 1.94, "nearly perpendicular to the bc plane": 2.09}, "birefringence_at_long_wavelengths": 0.311, "birefringence_at_589_nm": 0.36, "abbe_number": 14, "onset_of_direct_absorption_at_1_per_μm_eV": 3.56, "onset_above_band_gap_eV": 0.01, "onset_of_direct_absorption_at_10_per_μm_eV": 3.58, "direct_absorption_at_589_nm_per_μm": 0, "efficiency_of_an_ideal_solar_cell_0.5_μm_thick_by_direct_absorption_percent": 1.0}, "ground_state": {"method": "r²SCAN+rVV10", "program": "dft", "energy_above_hull_meV_per_atom": 408, "magnetic_order": "none"}, "notes_on_the_results": {"notes": ["Every transition is moved up by 0.88 eV, which makes the least direct gap 3.56 eV, as in HSE06. That is also its band gap, to within 0.02 eV.", "The transition across r²SCAN+rVV10's least direct gap, at a point near k = (0.36, 0.38, −0.06), is weak: its Kane energy 2|p|²/m is 0.24 eV, as a mean over polarisations. That is summed over the 2 transitions within about 0.03 eV of the lowest. The first transition at that point whose mean Kane energy is 1 eV or more lies 1.31 eV higher. But absorption is strong just above that gap, so the transition across the least direct gap doesn't describe the edge.", "The polarisations' onsets lie close together: their spread, from where one reaches 1 per μm to where all do, is 0.01 eV.", "Up to 11 eV, the mean ε₂, smoothed by 0.1 eV, has peaks of 1.9 at 3.7 eV, 5.2 at 5.5 eV, 1.8 at 8.0 eV and 2.1 at 10.8 eV.", "The remaining notes are on the crystal's structure and ground state.", "Its volume ends 7% smaller than in the measured structure from which it began. The calculation leaves out thermal and zero-point expansion."]}, "run_times": {"this_property": ["HSE06 single point with band energies (72 atoms, 18 k-points, bands at 8 k-points): 52 s on 32 vCPUs (Intel Xeon).", "r²SCAN+rVV10 single point with independent-particle optics (72 atoms, 24 k-points, 315 bands, k·p interpolation between the k-points): 3.2 min on 16 vCPUs (Intel Xeon).", "r²SCAN+rVV10 single point with independent-particle optics (72 atoms, 24 k-points, 1 k-point for the optics, 102 empty bands): 22 s on 16 vCPUs (AMD EPYC).", "Together these used 85 vCPU-minutes."]}}